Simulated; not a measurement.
{"series": "The electrons' wind on dissolved Ta in conductors for wiring", "what_changes": "the conductor, and the jump where it has several", "about": "These values are gathered from the members' own records, and the series may have further members that aren't given here. A pair of members is compared in the methods that have both. The methods disagree on it if two put it in opposite orders, each by more than any stated margin, and it's otherwise too close to tell if one is within that margin. Signs are counted likewise. A percentage is null where the mean size is within the margin. Agreement between methods doesn't show that they're right.", "quantities": [{"quantity": "the wind's coefficient K, in µΩ·cm, for a current along the jump", "methods_and_checks": ["By our own script, with one relaxation time, on Hamiltonians from plane-wave PAW DFT, for a named jump into a vacancy in the bulk. K is the current's work over the whole jump, divided by the jump's length, the charge e and the current density. It's negative where the atom is pushed along the electrons' flow, towards the anode, and K over the metal's resistivity is the wind's part of this jump's effective charge Z*. The field's direct force isn't in it. An element's measured Z* combines all the jumps that carry it through the crystal, and a solute's also has the flow of vacancies around it. This method missed its lab check. Against 14 firmly measured effective charges times resistivities, nearly all in noble or simple metals, the main method had the wrong sign in 1 (sodium, whose cold cell distorted), and erred by a factor of 1.7 on average, with a wrong sign counted as tenfold. Against 14 less certain ones it had the wrong sign in 4, and the factor was 3.3. In transition metals its sign was wrong in 3 of 4. Most measurements include the direct force, and laboratories differ severalfold. We found none for Ru, Mo, Rh, Ir, W or a compound."], "members": [{"member": "Ta's jump of 2.53 Å along [0 0.5 0.5] in Cu", "note": "Even the cell's outer half moves by 0.06 Å (rms), so the strain fills the cell. ", "r²SCAN": -574.0, "PBEsol": -579.0, "RPBE": -618.0, "LAK": -570.0}, {"member": "Ta's jump of 2.64 Å along [0.33 0.67 0.5] in Ru", "note": "With its copies this jump leads through the whole crystal. For a current along c, r²SCAN gives 108. For a current across c, r²SCAN gives 133. K's real sign may be the opposite, since this method often had the wrong sign against the few, uncertain measurements in transition metals.", "r²SCAN": 117.0, "PBEsol": 107.0, "RPBE": 113.0, "LAK": 129.0}, {"member": "Ta's jump of 2.69 Å along [0 0.5 0.5] in Rh", "note": "K's real sign may be the opposite, since this method often had the wrong sign against the few, uncertain measurements in transition metals.", "r²SCAN": 95.0, "PBEsol": 100.0, "RPBE": 100.0, "LAK": 88.0}, {"member": "Ta's jump of 2.70 Å along [1 1 0] in Ru", "note": "With its copies this jump leads only within layers. K's real sign may be the opposite, since this method often had the wrong sign against the few, uncertain measurements in transition metals.", "r²SCAN": 104.0, "PBEsol": 98.0, "RPBE": 104.0, "LAK": 113.0}, {"member": "Ta's jump of 2.72 Å along [0 0.5 0.5] in Ir", "note": "K's real sign may be the opposite, since this method often had the wrong sign against the few, uncertain measurements in transition metals.", "r²SCAN": 120.0, "PBEsol": 122.0, "RPBE": 123.0, "LAK": 119.0}, {"member": "Ta's jump of 2.73 Å along [0.5 0.5 0.5] in Mo", "note": "K's real sign may be the opposite, since this method often had the wrong sign against the few, uncertain measurements in transition metals.", "r²SCAN": 81.0, "PBEsol": 83.0, "RPBE": 86.0, "LAK": 84.0}, {"member": "Ta's jump of 2.74 Å along [0.5 0.5 0.5] in W", "note": "K's real sign may be the opposite, since this method often had the wrong sign against the few, uncertain measurements in transition metals.", "r²SCAN": 45.0, "PBEsol": 67.0, "RPBE": 59.0, "LAK": 42.0}, {"member": "Ta's jump of 2.83 Å along [0 0.5 0.5] in Al", "r²SCAN": -1132.0, "PBEsol": -1141.0, "RPBE": -1121.0, "LAK": -1111.0}, {"member": "Ta's jump of 2.86 Å along [0.5 0.5 0.5] in Nb", "note": "K's real sign may be the opposite, since this method often had the wrong sign against the few, uncertain measurements in transition metals.", "r²SCAN": 103.0, "PBEsol": 94.0, "RPBE": 101.0, "LAK": 113.0}, {"member": "Ta's jump of 2.58 Å along [0.5 0.5 0.5] in V"}, {"member": "Ta's jump of 2.77 Å along [0 0.5 0.5] in Pd"}, {"member": "Ta's jump of 2.79 Å along [0 0.5 0.5] in Pt"}, {"member": "Ta's jump of 2.90 Å along [0 0.5 0.5] in Ag", "note": "The search found moments, which the wind's runs have, but the path was relaxed without them.", "r²SCAN": -857.0, "PBEsol": -979.0, "RPBE": -979.0}, {"member": "Ta's jump of 2.92 Å along [0 0.5 0.5] in Au", "note": "Even the cell's outer half moves by 0.07 Å (rms), so the strain fills the cell. ", "r²SCAN": -691.0, "PBEsol": -617.0, "RPBE": -734.0, "LAK": -842.0}]}]}